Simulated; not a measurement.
{"formula": "Ag2ZnI3Br", "space_group": "Pmn2_1", "property": "Bader charges", "method": {"name": "r²SCAN+rVV10, with Bader's analysis of the density", "program": "our DFT code", "known_error": "In our tests on over 100 crystals, our DFT code's and VASP's mean charges of an element differed by 0.01 e in the median, and by about 0.3 e at most, in perchlorates, where our DFT code's match a calculation with all the electrons."}, "notes": ["A Bader charge is not an oxidation state: in a salt it's usually smaller, and in an alloy it also counts how the atoms share the space.", "Our own script averages the atoms' charges, and gives any maximum of the density on a bond between two like atoms of a non-metal or metalloid to those atoms.", "The values leave out spin–orbit coupling.", "The remaining notes are on the crystal's structure and ground state.", "r²SCAN+rVV10 puts Cu's and Ag's filled d levels too high, so such a compound's gap is typically 1 to 2 eV too narrow, and can close.", "With spin–orbit coupling a gap in r²SCAN+rVV10 is usually too narrow, so it needn't be nearer the real one than the gap without."], "structure": {"cell": {"a": 8.572, "b": 7.631, "c": 7.092}, "sites": [["Ag", "4b", 0.2457, 0.1859, 0], ["Zn", "2a", 0, 0.6809, 0.0094], ["I", "2a", 0, 0.3763, 0.8391], ["I", "4b", 0.2582, 0.8287, 0.8957], ["Br", "2a", 0, 0.6483, 0.3485]], "relaxed_in": "r²SCAN+rVV10", "starting_structure": "a calculated one, made by putting other elements into a structure from the Materials Project or the Crystallography Open Database and relaxing it with the learned potential PET-OMat"}, "values": {"mean_charges_e": {"Ag": 0.37, "Zn": 0.86, "I": -0.36, "Br": -0.52}, "mean_basin_volumes_Å3": {"Ag": 24.8, "Zn": 15.1, "I": 43.8, "Br": 35.7}}, "ground_state": {"method": "r²SCAN+rVV10", "program": "our DFT code", "energy_above_hull_meV_per_atom": 26, "magnetic_order": "none"}, "run_times": {"this_property": ["Our DFT code, r²SCAN+rVV10 single point with Bader charges (14 atoms, 96 k-points): 29 s on 16 vCPUs (Intel Xeon)."]}}